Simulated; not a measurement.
{"formula": "CaPd5", "space_group": "P6/mmm", "property": "phonon-limited electrical resistivity", "method": {"name": "Harmonic phonons and their coupling to the electrons by linear response in r²SCAN, without spin–orbit coupling, and then the Boltzmann equation, whose result our own script scales to the converged plasma energy", "program": "dft", "known_error": "In our tests it gave 0.35 to 1.6 times the measured resistivities of 37 compounds, and typically 0.85 times."}, "notes": ["The mesh of phonons stands for a supercell 13 Å wide. The electrons' smearing of 0.4 eV, with which the phonons were calculated, can hide a weak charge-density wave. For the sums over the Fermi surface, the phonons and their coupling were interpolated onto a much denser mesh.", "The resistivity that is given without an axis is the inverse of the conductivity's mean over directions, the mean free path is a mean too, and the plasma energy a root mean square.", "Spin fluctuations are left out, and if they are strong here they would add to the resistivity.", "In our tests on 20 superconductors, λ in r²SCAN was typically 1.5 times the value inferred from experiment."], "caution": "The crystal's structure or ground state is in some doubt; see the notes after the results.", "values": {"resistivity_300K_microohm_cm": 20, "resistivity_by_axis_300K_microohm_cm": {"a": 23, "c": 17}, "resistivity_rise_300K_percent_per_K": 0.35, "resistivity_77K_microohm_cm": 4.1, "resistivity_of_8nm_wire_along_best_of_three_axes_300K_microohm_cm": 23, "current_weighted_mean_free_path_300K_nm": 6.1, "drude_lifetime_300K_fs": 9.5, "electronic_thermal_conductivity_by_wiedemann_franz_300K_W_per_m_K": 36, "plasma_energy_eV": 5.0, "plasma_energy_by_axis_eV": {"a": 4.6, "c": 5.7}, "root_mean_square_fermi_speed_1e6_m_per_s": 0.45, "states_of_both_spins_at_fermi_level_per_eV_per_atom": 0.87, "electron_phonon_coupling_lambda": 0.44, "transport_electron_phonon_coupling": 0.46, "phonon_energy_below_which_half_of_the_transport_coupling_lies_meV": 10, "phonon_energy_below_which_half_of_the_resistivity_at_77K_lies_meV": 9.0}, "structure": {"cell": {"a": 5.298, "c": 4.417}, "sites": [["Ca", "1a", 0, 0, 0], ["Pd", "2c", "1/3", "2/3", 0], ["Pd", "3g", 0.5, 0, 0.5]], "relaxed_in": "r²SCAN", "starting_structure": "a calculated one from the Materials Project"}, "ground_state": {"method": "r²SCAN", "program": "dft", "energy_above_hull_meV_per_atom": 8, "magnetic_order": "none"}, "notes_on_the_results": {"notes": ["In μΩ cm, the resistivity is 1207 times the transport coupling, λ_tr, over the square of the plasma energy in eV, times 0.98 for how fully 300 K excites the phonons, and times 0.94 for the rest: the current favours the states that scatter least, and the bands change within kT of the Fermi level. The rise with temperature and the value at 77 K are by Ziman's formula, which at 77 K lay 10 to 80% above the full Boltzmann equation in our tests.", "The wire is a square one along c, the best of three directions at right angles, whose walls scatter every electron diffusely. Wires in other directions may differ: in our two tests on cubic metals, they gave up to 7% more in NiAl, and about twice as much in ReO₃.", "The mean free path isn't scaled to the converged plasma energy, and its convergence with the mesh for the Fermi surface wasn't checked. With an eighth of the points on the mesh for the Fermi surface, the resistivity comes out 7% lower, and changes by up to 9% along single directions, and the wire's differs by 7%. The density of states on the mesh for the Fermi surface is 4% above the converged one, so λ is probably about as much too high. The figure that is given for the states at the Fermi level is the converged one, and not the mesh's. The phonons' own mesh wasn't refined. The phonons were calculated directly at none of the wavevectors that would double the primitive cell, so an instability there could be missed.", "The remaining notes are on the crystal's structure and ground state.", "Learned potentials relaxed some other structures of this formula and put them higher, and DFT didn't calculate them, so one may still be lower."]}, "run_times": {"this_property": ["r²SCAN single point, 2 runs (6 atoms): 3 s (5×5×5 k-mesh) and 11 s (1,100 k-points) on 4 vCPUs.", "r²SCAN relaxation (6 atoms, 441 k-points, 2 steps): 6 s on 4 vCPUs (Intel Xeon 6975P-C).", "r²SCAN DFPT electron–phonon coupling with its ground state, Boltzmann resistivity and Eliashberg equations (6 atoms, 9×9×9 k-mesh, 3×3×3 q-mesh, 20×20×20 fine k- and q-mesh): 24 min on 60 vCPUs (AMD EPYC).", "Together these used 24 vCPU-hours."]}}